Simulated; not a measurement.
{"formula": "C14H10S5", "space_group": "P-1", "property": "orbital make-up of the electronic states", "method": {"name": "r²SCAN+rVV10, with Löwdin's projections of the states", "program": "our DFT code", "known_error": "In our tests on 61 crystals, our DFT code and VASP agreed within 0.05 eV on a centre and 1 point on a share nine times in ten, but another choice of orbitals often changes a share by 10 to 60% of itself, and typically moves a centre by 0.1 eV, or by 0.3 for an early metal's d and 0.7 for a metal's p."}, "notes": ["Our DFT code projects the states on free atoms' orbitals, made orthogonal by Löwdin's method, and our own script averages over energy, so counts and shares are approximate.", "A shell's centre is the mean energy of the middle 80% of its filled states, over all its element's atoms, and its marks are the means around their 10% and 90% points. Its count includes its share of the bonds, so a formally empty shell has one too.", "Energies are from the valence-band top, and states are counted down to −12 eV, or −17 for C 2p and S 3p. A shell may have gaps between its marks, so its centre is a mean and needn't be a level. Weight in a distant band can pull a mark far out, and the centre too.", "The shares of the highest filled and the lowest empty state are means over any states that are degenerate with them. Those within 0.3 eV can differ, since a flatter band nearby can outweigh that state.", "The rest of the states lies in shells that aren't named, such as most elements' outer s, or in no orbital, as between the atoms.", "The remaining notes are on the crystal's structure and ground state.", "In a crystal of molecules, the gap in r²SCAN+rVV10 was typically 35 to 45% narrower than by G₀W₀ in our tests."], "structure": {"cell": {"a": 7.309, "b": 7.712, "c": 12.392, "alpha": 84.11, "beta": 84.32, "gamma": 78.01}, "sites": [["C", "2i", 0.0125, 0.3867, 0.3584], ["C", "2i", 0.015, 0.4926, 0.2574], ["C", "2i", 0.064, 0.9645, 0.2376], ["C", "2i", 0.0674, 0.0676, 0.1388], ["C", "2i", 0.0993, 0.8387, 0.9011], ["C", "2i", 0.1058, 0.0459, 0.7034], ["C", "2i", 0.1606, 0.4326, 0.7745], ["C", "2i", 0.1651, 0.6204, 0.596], ["C", "2i", 0.2147, 0.3246, 0.8772], ["C", "2i", 0.2238, 0.7234, 0.495], ["C", "2i", 0.2701, 0.8558, 0.8449], ["C", "2i", 0.2734, 0.9596, 0.7458], ["C", "2i", 0.3644, 0.2103, 0.3011], ["C", "2i", 0.3668, 0.3103, 0.2055], ["H", "2i", 0.0991, 0.755, 0.9769], ["H", "2i", 0.11, 0.1246, 0.6259], ["H", "2i", 0.1437, 0.8604, 0.4924], ["H", "2i", 0.139, 0.2156, 0.8944], ["H", "2i", 0.1942, 0.8925, 0.2689], ["H", "2i", 0.2004, 0.0761, 0.0933], ["H", "2i", 0.1839, 0.4072, 0.9463], ["H", "2i", 0.202, 0.6649, 0.4217], ["H", "2i", 0.3644, 0.2668, 0.8725], ["H", "2i", 0.3723, 0.7287, 0.4919], ["S", "2i", 0.2178, 0.2748, 0.4175], ["S", "2i", 0.2242, 0.5224, 0.1815], ["S", "2i", 0.3273, 0.4889, 0.6767], ["S", "2i", 0.478, 0.756, 0.9068], ["S", "2i", 0.4864, -0.0024, 0.6769]], "relaxed_in": "r²SCAN+rVV10", "starting_structure": "a measured one from the Crystallography Open Database"}, "values": {"filled_shells": {"C 2p": {"electrons_per_atom": 3.1, "centre_eV": null, "lower_mark_eV": null, "upper_mark_eV": -2.1}, "H 1s": {"electrons_per_atom": 0.6, "centre_eV": -6.16, "lower_mark_eV": -9.6, "upper_mark_eV": -4.1}, "S 3p": {"electrons_per_atom": 4.0, "centre_eV": -4.32, "lower_mark_eV": -9.2, "upper_mark_eV": -1.1}}, "shares_within_0.3_eV_of_the_valence_band_top_percent": {"S 3p": 65, "C 2p": 32, "H 1s": 1, "the rest": 3}, "shares_within_0.3_eV_of_the_conduction_band_bottom_percent": {"C 2p": 73, "S 3p": 11, "H 1s": 1, "the rest": 15}, "shares_of_the_highest_filled_state_percent": {"S 3p": 63, "C 2p": 33, "the rest": 3}, "shares_of_the_lowest_empty_state_percent": {"C 2p": 76, "S 3p": 9, "H 1s": 1, "the rest": 14}}, "ground_state": {"method": "r²SCAN+rVV10", "program": "our DFT code", "energy_above_hull_meV_per_atom": 188, "magnetic_order": "none"}, "notes_on_the_results": {"notes": ["Part of C 2p lies far down, among the s bands, which pull its lower mark down to −13.1 eV, and can pull its centre too, which comes out at −6.49 eV, so neither is given as a value."]}, "run_times": {"this_property": ["Our DFT code, r²SCAN+rVV10 single point with density of states (58 atoms, 48 k-points, 320-point k-mesh for the density of states): 2.6 min on 16 vCPUs (AMD EPYC)."]}}